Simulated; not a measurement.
{"formula": "Sc2Mg3Zn3", "space_group": "Pm", "property": "Bader charges", "method": {"name": "r²SCAN, with Bader's analysis of the density", "program": "our DFT code", "known_error": "In our tests on over 100 crystals, our DFT code's and VASP's mean charges of an element differed by 0.01 e in the median, and by about 0.3 e at most, in perchlorates, where our DFT code's match a calculation with all the electrons."}, "notes": ["Sites are numbered by element in the order of the structure's list, and are given only where an element's atoms differ by 0.05 e or more.", "A Bader charge is not an oxidation state: in a salt it's usually smaller, and in an alloy it also counts how the atoms share the space.", "Our own script averages the atoms' charges, and gives any maximum of the density on a bond between two like atoms of a non-metal or metalloid to those atoms.", "Electrons between the atoms, as in an electride, count as an atom's unless the density has a maximum there."], "caution": "The crystal's structure or ground state is in some doubt; see the notes after the results.", "values": {"mean_charges_e": {"Sc": 1.32, "Mg": 1.24, "Zn": -2.12}, "charges_of_unlike_sites_e": {"Mg1": 1.44, "Mg2": 0.83, "Mg3": 1.44, "Zn1": -2.3, "Zn2": -1.77, "Zn3": -2.28}, "mean_basin_volumes_Å3": {"Sc": 13.6, "Mg": 8.8, "Zn": 32.5}}, "structure": {"cell": {"a": 5.838, "b": 4.585, "c": 5.978, "beta": 109.21}, "sites": [["Sc", "1a", 0, 0, 0], ["Sc", "1b", 0.2817, 0.5, 0.7695], ["Mg", "1a", 0.4915, 0, 0.5263], ["Mg", "1a", 0.976, 0, 0.495], ["Mg", "1b", 0.7562, 0.5, 0.2113], ["Zn", "1a", 0.5058, 0, 0.0395], ["Zn", "1b", 0.2758, 0.5, 0.269], ["Zn", "1b", 0.7697, 0.5, 0.7083]], "relaxed_in": "r²SCAN", "starting_structure": "a calculated one from the Open Quantum Materials Database"}, "ground_state": {"method": "r²SCAN", "program": "our DFT code", "energy_above_hull_meV_per_atom": 70, "magnetic_order": "none"}, "notes_on_the_results": {"notes": ["The remaining notes are on the crystal's structure and ground state.", "The crystal's relaxation moved far from the starting structure."]}, "run_times": {"this_property": ["Our DFT code, r²SCAN single point with Bader charges (8 atoms, 630 k-points): 34 s on 16 vCPUs (Intel Xeon)."]}}